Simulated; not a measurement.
{"formula": "Ca2Au9Bi", "space_group": "R-3m", "property": "optical response and colour of a metal", "method": {"name": "r²SCAN", "program": "dft", "known_error": "In our tests on 21 metals, its reflectance near 633 nm missed the measured one by 4 percentage points in the median, but by 19 to 28 in copper, TiN and AuAl₂, and in an earlier test by 38 in VN."}, "notes": ["The spectrum is that of independent particles, without local fields or spin–orbit coupling. The free electrons' damping isn't calculated, but taken as 0.1 eV. The transitions between bands are smeared by 0.1 eV, and their lifetimes, which would smooth peaks and dips, are left out.", "A reflectance is a flat surface's at normal incidence, and the colour is that of its mirror reflection in daylight. They and ε are means over polarisations. The film is free-standing and has that mean ε, and the sunlight is AM1.5G. The sphere is far smaller than the wavelength, and a value for a range is a mean over photon energy. The dip is the lowest clear local minimum from 390 to 750 nm, and its place is only rough.", "r²SCAN puts the filled d bands of Au too high, so any transitions from them begin too low, in a true metal by some tenths of an eV.", "The lowest plasmon is taken as the first energy at which ε₁ rises through zero with an ε₂ under 2, or under 5 if that zero is sharp."], "values": {"unscreened_plasma_energy_of_free_electrons_eV": 3.85, "least_unscreened_plasma_energy_over_polarisations_eV": 3.43, "polarisation_of_plasmon_and_onset": "along c", "lowest_plasmon_eV": null, "interband_onset_eV": null, "reflectance_percent": {"450 nm": 57, "550 nm": 57, "633 nm": 62, "650 nm": 63}, "permittivity_at_633_nm": {"ε1": -7.5, "ε2": 19}, "dip_in_reflectance": {"wavelength_nm": 540, "reflectance_percent": 56}, "interband_ε2": {"0.5 eV": 56, "0.75 eV": 40, "1 eV": 41, "1.25 eV": 50, "1.5 eV": 30, "2 eV": 18, "3 eV": 9.5, "5 eV": 5.5}, "plasmonic_quality_−ε1/ε2_at_633_nm": 0.4, "colour_CIELAB": {"L*": 81, "a*": 1, "b*": 2, "C*": 2}, "sunlight_absorbed_by_an_opaque_piece_percent": 37, "daylight_through_a_10_nm_film_percent": 26, "width_of_hyperbolic_range_eV": 0.0, "absorption_of_a_small_sphere_in_water_um2_per_um3": {"400 to 700 nm": 20, "700 to 1350 nm": 3.9}, "mean_interband_ε2_from_800_to_2500_nm": 42}, "structure": {"cell": {"a": 5.651, "c": 27.186}, "sites": [["Ca", "6c", 0, 0, 0.365], ["Au", "3a", 0, 0, 0], ["Au", "6c", 0, 0, 0.1669], ["Au", "18h", 0.1638, 0.8362, 0.7476], ["Bi", "3b", 0, 0, 0.5]], "relaxed_in": "r²SCAN", "starting_structure": "a calculated one from the Alexandria database"}, "ground_state": {"method": "r²SCAN", "program": "dft", "energy_above_hull_meV_per_atom": 55, "magnetic_order": "none"}, "notes_on_the_results": {"notes": ["The free electrons' plasma energy is 3.85 eV (3.4 across c and 4.6 along c). The plasmon is given for light polarised along c, where the crystal conducts best. That polarisation's ε₁ first rises through zero at 8.84 eV, but with an ε₂ of 2.3 that is too damped to count as a plasmon. With such a loss a zero counts only if its width is under a fifth of its energy, and this one's width is 4.51 eV. That polarisation has no plasmon up to 22 eV.", "Up to 8 eV, the mean ε₂ of the transitions between bands has a local peak of 53 at 1.2 eV. For light polarised along c, the ε₂ of the transitions between bands is already over 1 at 0.3 eV, the lowest energy that is looked at, so no onset is given.", "The absorption of a small sphere of it in water has no strong, clear peak between 0.5 and 5 eV, but rises to 84 μm² per μm³ by 5 eV. The sphere's plasmon needs ε₁ near −3.5 and a small ε₂.", "From 0.75 eV to 1.23 eV, ε₁ is negative for one polarisation and positive for another. But to count as hyperbolic it has to be larger in size than ε₂ in both, and no such range is 0.05 eV wide. Within that stretch it comes nearest at 1.12 eV, where ε is 18 + 56i across c and −13 + 44i along c."]}, "run_times": {"this_property": ["r²SCAN single point with independent-particle optics (12 atoms, 256 k-points, 186 bands, k·p interpolation between the k-points): 3.5 min on 4 vCPUs (Intel Xeon)."]}}